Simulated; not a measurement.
{"title": "Os dissolved in hexagonal NbN", "series": ["Guests in hexagonal NbN, between the sites", "Guests in hexagonal NbN, on the N site", "Guests in hexagonal NbN, on the Nb site", "Os in conducting nitrides, between the sites", "Os in conducting nitrides, on a metal's site", "Os in conducting nitrides, on a non-metal's site"], "method": "Plane-wave PAW DFT in our DFT code, in a neutral periodic cell of the ideal crystal, of fixed size, at 0 K, with no zero-point energy or spin–orbit coupling. The learned potential PET-OMat-S 1.0 proposed starting structures, and gives none of the values. r²SCAN relaxed them with quicker settings: a 2×2×2 k-mesh, a smearing of 0.2 eV, coarser grids, larger cores for a host's late metals, and plane waves that fade out around 390 eV. r²SCAN's energies are single points at those structures, on a 6×6×6 mesh (interpolated from a coarser one) with that cutoff at 570 eV and a search for lower electronic and magnetic states, and are extrapolated from a smearing of 0.1 eV to none. PBEsol, RPBE and optB86b-vdW gave single points on the coarse mesh, with spin only where r²SCAN has moments and with those structures stretched to each one's own lattice, and take r²SCAN's correction for the mesh.", "definitions": "A solution energy is that of putting one guest atom in the crystal, and is positive where that costs energy. The guest comes from hexagonal close-packed Os. A removed host atom goes to a reservoir at either of two limits. Each is where the host meets that pure element (body-centred cubic Nb; N₂ gas) or, if that comes first, where the other element's vacancies cost nothing. Each method has its own limits, which are named as in r²SCAN. These are outer bounds, which ignore antisites, the host's other compounds and any that the guest would form. A relaxation volume is by how much the defect would swell the crystal at a fixed shape (which the bulk modulus also assumes), from the cell's pressure. The strain energy is roughly what that swelling would take off the solution energy, and hasn't been taken off. A route's highest saddle includes the making of any vacancy, and so is its activation energy in equilibrium, along its easiest direction. Routes and sites that aren't listed aren't compared, and may be lower.", "known_errors": "These solution energies haven't been checked against measurements. Interstitials' barriers in compounds haven't been checked against measurements. In compounds, activation energies were on average 51% off the measured ones, and 9 of 10 were too high. That misses our mark for the values. In tests, a final mesh 1.6 times as dense moved 9 solution energies by 0.03 eV on average (0.9% of their size, and 0.06 eV at most). Cells of twice the size moved 15 solution energies by 0.05 eV on average (1.4% of their size, and 0.19 eV at most). VASP in our DFT code's place moved 9 solution energies by 0.01 eV on average (0.3% of their size, and 0.03 eV at most).", "doubts": ["Some of these results are doubtful; see the notes after them."], "host": {"name": "hexagonal NbN", "structure": "WC type", "space_group": "P-6m2 (187)", "r²SCAN lattice constants, Å": [2.953, 2.953, 2.876], "r²SCAN bulk modulus, GPa": 332, "supercell": "128 sites, at least 11.5 Å from their images", "formation energy, eV per atom": {"r²SCAN": -1.33, "PBEsol": -1.33, "RPBE": -0.95, "optB86b-vdW": -1.34}, "r²SCAN mean Bader charges, e": {"Nb": 1.59, "N": -1.59}, "r²SCAN chemical potentials, in eV from the pure elements'": {"Nb-rich": {"Nb": 0.0, "N": -2.66}, "N-rich": {"Nb": -2.66, "N": 0.0}}}, "sites": {"on the Nb site": {"solution energy, eV": {"against pure Nb": {"r²SCAN": 4.67, "PBEsol": 4.52, "RPBE": 4.36, "optB86b-vdW": 4.52}, "Nb-rich": {"r²SCAN": 4.67, "PBEsol": 4.52, "RPBE": 4.36, "optB86b-vdW": 4.52}, "N-rich": {"r²SCAN": 2.01, "PBEsol": 1.86, "RPBE": 2.45, "optB86b-vdW": 1.85}}, "agreement": "r²SCAN, PBEsol, RPBE and optB86b-vdW put its value against pure Nb from 4.36 to 4.67 eV, a spread of 7% of r²SCAN's value.", "in r²SCAN": {"guest's nearest atoms' distances, Å": {"N": [2.16, 2.16, 2.16, 2.16, 2.49, 2.5], "Nb": [2.79, 2.79]}, "guest's Bader charge, e": 0.57, "guest's Bader volume, Å³": 14.7, "guest's moment, μB": 0.6, "relaxation volume, Å³": -1.0, "those distances in the perfect crystal, Å": {"N": [2.23, 2.23, 2.23, 2.23, 2.23, 2.23], "Nb": [2.88, 2.88]}, "guest's distance from the site, Å": 0.21, "largest move of a host atom, Å": 0.11, "strain energy of the fixed cell, eV": 0.0, "atoms around the guest (x y z from it, Å)": "N -1.31 -0.95 1.43; N 0.17 1.61 1.43; N -1.31 -0.95 -1.43; N 0.17 1.61 -1.43; N 1.73 -1.00 1.49; N 1.73 -1.00 -1.50; Nb -1.31 2.47 0.00; Nb -2.79 -0.10 0.00; Nb 0.19 -0.11 2.85; Nb 0.20 -0.11 -2.85; Nb 1.63 2.44 0.00; Nb -1.30 -2.63 0.00; Nb 3.10 -0.12 0.00; Nb 1.66 -2.63 0.00"}}, "on the N site": {"solution energy, eV": {"against pure N": {"r²SCAN": 11.1, "PBEsol": 11.13, "RPBE": 9.87, "optB86b-vdW": 10.9}, "Nb-rich": {"r²SCAN": 8.44, "PBEsol": 8.47, "RPBE": 7.96, "optB86b-vdW": 8.23}, "N-rich": {"r²SCAN": 11.1, "PBEsol": 11.13, "RPBE": 9.87, "optB86b-vdW": 10.9}}, "agreement": "r²SCAN, PBEsol, RPBE and optB86b-vdW put its value against pure N from 9.87 to 11.13 eV, a spread of 11% of r²SCAN's value.", "in r²SCAN": {"guest's nearest atoms' distances, Å": {"Nb": [2.32, 2.32, 2.33, 2.53, 2.54, 2.54], "N": [2.6]}, "guest's Bader charge, e": -1.08, "guest's Bader volume, Å³": 17.2, "guest's moment, μB": 0.0, "relaxation volume, Å³": 17.7, "those distances in the perfect crystal, Å": {"Nb": [2.23, 2.23, 2.23, 2.23, 2.23, 2.23], "N": [2.88, 2.88]}, "guest's distance from the site, Å": 0.34, "largest move of a host atom, Å": 0.31, "strain energy of the fixed cell, eV": 0.23, "atoms around the guest (x y z from it, Å)": "Nb -0.01 -2.00 1.18; Nb 1.73 1.01 1.18; Nb -1.74 1.01 1.18; Nb -0.01 -1.76 -1.82; Nb 1.52 0.89 -1.82; Nb -1.54 0.89 -1.82; N -0.01 0.01 2.60; N 1.49 -2.63 -0.35; N 3.03 0.03 -0.35; N -1.50 -2.63 -0.35; N 1.53 2.62 -0.35; N -3.04 0.03 -0.34; N -1.55 2.62 -0.34; N -0.01 0.01 -3.25"}}, "added, as an interstitial": {"solution energy, eV": {"r²SCAN": 11.92, "PBEsol": 11.96, "RPBE": 11.26, "optB86b-vdW": 11.75}, "agreement": "r²SCAN, PBEsol, RPBE and optB86b-vdW put it from 11.26 to 11.96 eV, a spread of 6% of r²SCAN's value.", "in r²SCAN": {"form": "The guest lies off the sites, 1.43 Å from the nearest.", "guest's nearest atoms' distances, Å": {"N": [1.9, 2.04, 2.15], "Nb": [2.32, 2.32, 2.46, 2.46]}, "guest's Bader charge, e": -0.4, "guest's Bader volume, Å³": 14.2, "guest's moment, μB": 0.0, "relaxation volume, Å³": 25.3, "atoms around the guest (x y z from it, Å)": "N 1.89 0.23 0.00; N -1.96 0.55 0.00; N -0.23 -2.14 0.00; Nb -0.34 1.65 1.59; Nb -0.34 1.65 -1.59; Nb 1.50 -1.23 -1.51; Nb 1.50 -1.23 1.51; Nb -1.74 -1.19 1.46; Nb -1.74 -1.19 -1.46; N -0.23 3.20 0.00; N 1.34 0.58 -2.91; N 1.34 0.58 2.91; N -1.70 0.58 2.92; N -1.70 0.58 -2.92; Nb 2.82 1.40 1.45; Nb 2.82 1.40 -1.45", "strain energy of the fixed cell, eV": 0.48}}}, "compared": {"Nb-rich": {"lowest of these sites": {"r²SCAN": "Nb site", "PBEsol": "Nb site", "RPBE": "Nb site", "optB86b-vdW": "Nb site"}, "each route's highest saddle over the guest on its lowest site, eV": {"as an interstitial": {"r²SCAN": 8.58, "PBEsol": 8.76, "RPBE": 8.14, "optB86b-vdW": 8.51}, "by Nb vacancies": {"r²SCAN": 5.82, "PBEsol": 6.02, "RPBE": 5.16, "optB86b-vdW": 5.96}, "by N vacancies": {"r²SCAN": 7.18, "PBEsol": 7.16, "RPBE": 6.65, "optB86b-vdW": 6.97}}, "lowest of these routes": {"r²SCAN": "by Nb vacancies", "PBEsol": "by Nb vacancies", "RPBE": "by Nb vacancies", "optB86b-vdW": "by Nb vacancies"}}, "N-rich": {"lowest of these sites": {"r²SCAN": "Nb site", "PBEsol": "Nb site", "RPBE": "Nb site", "optB86b-vdW": "Nb site"}, "each route's highest saddle over the guest on its lowest site, or in a pair with a vacancy where that lies lower, eV": {"as an interstitial": {"r²SCAN": 11.54, "PBEsol": 11.72, "RPBE": 10.27, "optB86b-vdW": 11.47}, "by Nb vacancies": {"r²SCAN": 3.46, "PBEsol": 3.66, "RPBE": 3.48, "optB86b-vdW": 3.59}, "by N vacancies": {"r²SCAN": 15.46, "PBEsol": 15.45, "RPBE": 12.6, "optB86b-vdW": 15.28}}, "such a pair's depth under the lowest site, with its vacancy paid for and with no clusters, eV": {"on Nb sites": {"r²SCAN": 0.3, "PBEsol": 0.31, "RPBE": 0.23, "optB86b-vdW": 0.3}}, "lowest of these routes": {"r²SCAN": "by Nb vacancies", "PBEsol": "by Nb vacancies", "RPBE": "by Nb vacancies", "optB86b-vdW": "by Nb vacancies"}}}, "notes_on_the_results": {"doubts": ["In r²SCAN the guest and a vacancy on the N sites still attract by 0.31 eV when 5.11 Å apart. If that comes from the cell's size, that site's solution, binding and activation energies are off by up to as much.", "The route by N vacancies has doubts, which its own record lists."]}, "run_times": ["r²SCAN relaxation of the perfect supercell, in our DFT code (128 atoms): 78 s on 16 vCPUs (AMD EPYC).", "r²SCAN single points at the full cutoff, on the fine mesh with a search for lower electronic states, and on the coarse mesh, in our DFT code, 6 runs (128 to 129 atoms): 35 to 51 s each on one H100.", "single points in PBEsol, RPBE, optB86b-vdW, in our DFT code, 4 runs (128 to 129 atoms): 15 to 40 s each on one H100.", "relaxations of a reference crystal or molecule in each functional, in our DFT code, 8 runs (1 to 2 atoms): 7 to 24 s each on 8 vCPUs (AMD EPYC).", "a search for single sites' forms with the learned potential PET-OMat-S 1.0, which only proposes structures, 2 runs (128 atoms): 58 to 109 s each on 4 vCPUs (Intel Xeon).", "r²SCAN relaxations of one site, in our DFT code, 2 runs (128 atoms): 580 to 883 s each on 8 vCPUs (AMD EPYC 9755).", "a search for forms and paths with the learned potential PET-OMat-S 1.0, which only proposes structures (129 atoms): 2,721 s on 8 vCPUs (AMD EPYC).", "a stretch of the search for the lowest path, which is many r²SCAN relaxations and elastic bands, in our DFT code (129 atoms): 632 s on one H100."]}